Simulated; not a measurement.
{"property": "hyperfine couplings of a paramagnetic defect, as ESR and ENDOR would see them", "host": "crystalline InGaZnO₄, with Ga and Zn ordered in rows", "formula": "InGaZnO4", "defect": "a vacancy of Zn", "symbol": "v_Zn", "charge": 1, "spin_S": "1/2", "method": "Every coupling is calculated by DFT, and not measured, in the plane-wave PAW program VASP 6.6.1 (a patched build), with the tensors as in Szász, Hornos, Marsman and Gali (Phys. Rev. B 88, 075202). Each is under its method's name: the screened hybrid HSE06; DD-PBE0, an unscreened hybrid with a share of 1/ε∞ = 0.247 of exact exchange (with ε∞ from r²SCAN in our DFT code); the meta-GGA r²SCAN; or the GGA PBEsol. With less exact exchange a trapped carrier tends to spread further. The cell has 168 sites, on r²SCAN's lattice from our DFT code, with the Γ point alone, a cutoff of 405 eV and the PAW files Ga_d_GW, In_d, O and Zn_GW. The starting structure and the spin came from an earlier search over sites, shapes and spins, in r²SCAN and HSE06 in our DFT code. HSE06 relaxed it at that spin, aiming at forces under 0.05 eV/Å. Each method was then made self-consistent at that one structure and spin, from HSE06's orbitals. The contact term includes VASP's perturbative term for the core's polarisation at O, which VASP finds with a GGA's potential in every method. It leaves out the frozen core's polarisation at Ga, In and Zn. The calculation is scalar-relativistic, with no spin–orbit coupling, and so has no g shift and no orbital term. It has no vibrations either. Nuclear spins, moments and abundances are from EasySpin's table, after Stone (IAEA INDC(NDS)-0658 and 0650). For Zn the quadrupole moment is from Stone's later table (INDC(NDS)-0833).", "lab_check": "For nuclei other than transition-metal guests' own, the method passed its check against 73 measured couplings of 45 centres: HSE06's median error in a coupling's size was 7%, with 65 within 30%. DD-PBE0's was 7%, r²SCAN's 10% and PBEsol's 19%. HSE06's median error in 16 measured quadrupole couplings' sizes was 8%, and 58 of 71 centres had the point group of their source's model. Signs weren't checked, and many of the measured values were read from abstracts or from others' tables. Another 8 measured centres have no finished calculation.", "known_error": "In tests in HSE06 on a few centres, the largest coupling of the atom with the most spin changed by up to 7% in a cell twice as large (5 centres, in SiC, AlN, Si₃N₄ and HfO₂), by up to 3% with a higher cutoff and finer grids (9 centres), and by under 1% when relaxed further (10). In the first two of those tests, weaker couplings changed by up to 11% and 6%. All of those were at the Γ point. For five more centres in smaller cells of InGaZnO₄, In₂O₃ and ZnO, three of them at a mean-value point, the higher cutoff and finer grids changed none by over 4%. In narrower gaps the spin reaches further, and the errors are larger: for Se⁺ in Si, in PBEsol, 512 sites on a mesh changed the nearest Si's coupling by about 20%, and a weaker one by over a factor of two. Each PAW file was tested on a few small radicals or free ions, against all-electron X2C in PySCF in the same functional, with the coupling's operator by our own code. Each isotope below has VASP's error in a for the worst test with s-like spin, and for the worst with pure p or d spin, whose a comes from polarisation alone, where there was such a test. Those errors are percentages of the all-electron HSE06 value, and a positive one lies on the side away from zero. With p or d spin, much of r²SCAN's and PBEsol's difference from HSE06 in a is this error in the core's treatment, so b and the atoms' spins compare the functionals more fairly. The field gradients weren't tested in that way. Quadrupole couplings of B, Zn, Ga, Ge and In may be somewhat off. Searching 61 defects again, with three times the random moves, found a lower state at 7 of their 183 stable charges (4%).", "definitions": "Couplings are for H = S·A·I, with the state's whole spin S, and include the sign of the isotope's magnetic moment. The isotropic part a is the contact term. The axial part b is half of the dipolar principal value of largest size, so an axial tensor has a + 2b along its axis and a − b across it. At g = 2, 28.0 MHz splits a line by 1 mT. Vzz is the electric field gradient's principal value of largest size, and η is |Vxx − Vyy|/|Vzz|. In the methods other than HSE06, b and Vzz are from the principal values whose axes lie nearest to HSE06's. An atom's spin is the net spin, in electrons, of all the space that is nearer to it than to any other atom, so a vacancy's is shared among its neighbours. The parts by angular momentum are those within its PAW sphere, which misses much of a diffuse orbital and can take in some of a neighbour's. Places are in Å from the defect's middle. They and the axes are in the Cartesian frame of the primitive cell below. A small v is a vacancy.", "notes": ["The search left doubts about this state, such as whether the rearranged host holds its carrier as much as the defect does, or whether it's the lowest."], "structure_in_HSE06": {"in_words": "One O lies between the sites, with 1 O at 1.32 Å and 1 In at 2.37 Å. A 5-fold site of Zn is empty, 1.34 Å from the O. A 4-fold site of O is empty, 1.31 Å from the O. The two empty sites are 1.98 Å apart. A host's atom between the sites, with an empty site beside it, has sometimes just swung aside, with its bonds whole.", "atoms_as_element_x_y_z_spin": ["O 0.50 -0.30 -0.02 0.58", "O 1.31 -0.65 0.96 0.35", "O -0.16 2.17 1.42 0.01", "O -2.06 -0.90 1.31 0.00", "In -2.03 -0.89 -2.08 0.00", "In 1.54 -0.87 -2.08 0.01", "In -0.24 2.22 -2.06 0.00", "O -0.11 0.18 3.42 0.01", "O 1.33 1.08 -2.85 0.00", "O -0.26 -1.67 -2.96 0.00", "O -1.81 1.05 -2.99 0.00", "O 1.43 -2.72 -0.97 0.02", "O 3.14 0.17 -0.90 0.00", "Zn 1.37 -2.83 1.02 0.01", "Ga 3.13 0.25 1.02 0.00"]}, "spin_on_all_atoms_by_element": {"HSE06": {"Ga": 0.0, "In": 0.01, "O": 0.98, "Zn": 0.01}, "DD-PBE0": {"Ga": 0.0, "In": 0.01, "O": 0.98, "Zn": 0.01}, "r²SCAN": {"Ga": 0.0, "In": 0.01, "O": 0.98, "Zn": 0.02}, "PBEsol": {"Ga": 0.0, "In": 0.01, "O": 0.97, "Zn": 0.03}}, "isotopes": {"¹⁷O": {"I": "5/2", "γ/2π_MHz/T": -5.774, "Q_barn": -0.0256, "natural_abundance_percent": 0.038, "tests_on_radicals": {"with s-like spin": {"all_electron_a_in_HSE06_MHz": -275, "VASP's_error_percent": {"HSE06": 3, "r²SCAN": 15, "PBEsol": 6}}, "with pure p spin": {"all_electron_a_in_HSE06_MHz": -58.8, "VASP's_error_percent": {"HSE06": 5, "r²SCAN": 69, "PBEsol": 19}}, "VASP's_error_in_b_in_HSE06_percent": 2}}, "¹¹⁵In": {"I": "9/2", "γ/2π_MHz/T": 9.386, "Q_barn": 0.77, "natural_abundance_percent": 95.71, "tests_on_radicals": {"with s-like spin": {"all_electron_a_in_HSE06_MHz": 3007, "VASP's_error_percent": {"HSE06": -3, "r²SCAN": 0, "PBEsol": 1}}, "with pure p spin": {"all_electron_a_in_HSE06_MHz": -489, "VASP's_error_percent": {"HSE06": -3, "r²SCAN": 2, "PBEsol": -2}}, "VASP's_error_in_b_in_HSE06_percent": 0}}, "⁶⁹Ga": {"I": "3/2", "γ/2π_MHz/T": 10.248, "Q_barn": 0.171, "natural_abundance_percent": 60.108, "tests_on_radicals": {"with s-like spin": {"all_electron_a_in_HSE06_MHz": 1783, "VASP's_error_percent": {"HSE06": -1, "r²SCAN": -3, "PBEsol": 0}}, "with pure p spin": {"all_electron_a_in_HSE06_MHz": -310, "VASP's_error_percent": {"HSE06": 22, "r²SCAN": 31, "PBEsol": 5}}, "VASP's_error_in_b_in_HSE06_percent": -2}}, "⁶⁷Zn": {"I": "5/2", "γ/2π_MHz/T": 2.669, "Q_barn": 0.122, "natural_abundance_percent": 4.1, "tests_on_radicals": {"with s-like spin": {"all_electron_a_in_HSE06_MHz": 577, "VASP's_error_percent": {"HSE06": -2, "r²SCAN": -1, "PBEsol": 0}}, "VASP's_error_in_b_in_HSE06_percent": 3}}}, "about_the_shells": "No symmetry was imposed on the runs. The approximate point group has those of the crystal's operations that keep the nearby atoms within 0.07 Å (0.2 Å in a flexible network, if its bonds match), and the main spins and their couplings within 15%, in HSE06 or on a mesh if one was run. Spins and tensors are averaged over it, since the supercell and its k-point often have less symmetry than the defect. Where they split like nuclei by more than that, the group found is too low. A shell is the nuclei of one element that lie about as far from the defect's middle and whose principal values match within about 5% of the largest, by symmetry or by chance. Its values are their mean, and its place, neighbours and axis are those of one of them. Only the defect's own atoms, those with the most spin and the most strongly coupled are given, and none that lies nearly as close to the defect's image in the next cell. The values are for one frozen structure, whose spin can be gathered on fewer atoms than ESR finds. A real centre that hops or tunnels between like distortions shows their average, and one on another of the host's sites may differ.", "approximate_point_group": "C1", "shells": [{"nucleus": "¹⁷O", "count": 1, "role": "the defect's own and the one with the most spin in HSE06", "place_Å": "0.50 -0.30 -0.02", "neighbours": "1 O at 1.32 Å and 1 In at 2.37 Å", "spin_on_each_atom": {"HSE06": 0.579, "DD-PBE0": 0.579, "r²SCAN": 0.535, "PBEsol": 0.48}, "spin_in_its_sphere_in_HSE06": {"s": 0.011, "p": 0.479}, "isotropic_a_MHz": {"HSE06": -54.9, "DD-PBE0": -54.1, "r²SCAN": -82.4, "PBEsol": -29.9}, "core's_part_of_a_in_HSE06_MHz": 82.2, "axial_b_MHz": {"HSE06": -99.4, "DD-PBE0": -99.5, "r²SCAN": -92.8, "PBEsol": -80.2}, "principal_values_in_HSE06_MHz": [-254, 45.7, 43.3], "axis_of_b_in_HSE06": "-0.36 0.76 0.54", "quadrupole_coupling_eQVzz/h_MHz": {"HSE06": 18.2, "DD-PBE0": 18.2, "r²SCAN": 17.6, "PBEsol": 16.3}, "η_in_HSE06": 0.62}, {"nucleus": "¹⁷O", "count": 1, "place_Å": "1.31 -0.65 0.96", "from_the_nearest_atom_with_the_most_spin_Å": 1.32, "neighbours": "1 O at 1.32 Å, 1 Ga at 2.03 Å and 1 Zn at 2.18 Å", "spin_on_each_atom": {"HSE06": 0.349, "DD-PBE0": 0.349, "r²SCAN": 0.338, "PBEsol": 0.322}, "spin_in_its_sphere_in_HSE06": {"s": 0.007, "p": 0.286}, "isotropic_a_MHz": {"HSE06": -39.8, "DD-PBE0": -39.3, "r²SCAN": -54.1, "PBEsol": -20.6}, "core's_part_of_a_in_HSE06_MHz": 51.1, "axial_b_MHz": {"HSE06": -62.9, "DD-PBE0": -63.0, "r²SCAN": -60.3, "PBEsol": -55.1}, "principal_values_in_HSE06_MHz": [-166, 25.5, 20.7], "axis_of_b_in_HSE06": "-0.38 0.72 0.58", "quadrupole_coupling_eQVzz/h_MHz": {"HSE06": -13.6, "DD-PBE0": -13.6, "r²SCAN": -13.6, "PBEsol": -12.7}, "η_in_HSE06": 0.63}, {"nucleus": "¹¹⁵In", "count": 1, "place_Å": "1.54 -0.87 -2.08", "from_the_nearest_atom_with_the_most_spin_Å": 2.37, "neighbours": "6 O at 2.09 to 2.37 Å", "spin_on_each_atom": {"HSE06": 0.006, "DD-PBE0": 0.006, "r²SCAN": 0.006, "PBEsol": 0.009}, "spin_in_its_sphere_in_HSE06": {"s": -0.002, "p": 0.002, "d": 0.006}, "isotropic_a_MHz": {"HSE06": -55.1, "DD-PBE0": -54.2, "r²SCAN": -64.6, "PBEsol": -25.5}, "axial_b_MHz": {"HSE06": 7.02, "DD-PBE0": 7.07, "r²SCAN": 6.59, "PBEsol": 7.45}, "principal_values_in_HSE06_MHz": [-62.8, -61.5, -41.1], "axis_of_b_in_HSE06": "-0.44 0.33 0.83", "quadrupole_coupling_eQVzz/h_MHz": {"HSE06": 208, "DD-PBE0": 208, "r²SCAN": 194, "PBEsol": 187}, "η_in_HSE06": 0.58}, {"nucleus": "⁶⁹Ga", "count": 1, "place_Å": "3.13 0.25 1.02", "from_the_nearest_atom_with_the_most_spin_Å": 2.88, "neighbours": "5 O at 1.86 to 2.07 Å", "spin_on_each_atom": {"HSE06": -0.001, "DD-PBE0": -0.001, "r²SCAN": -0.002, "PBEsol": 0.0}, "spin_in_its_sphere_in_HSE06": {"s": -0.002, "p": -0.003, "d": 0.001}, "isotropic_a_MHz": {"HSE06": -30.9, "DD-PBE0": -30.5, "r²SCAN": -40.8, "PBEsol": -36.0}, "axial_b_MHz": {"HSE06": 0.55, "DD-PBE0": 0.55, "r²SCAN": 0.71, "PBEsol": 0.67}, "principal_values_in_HSE06_MHz": [-31.9, -31.0, -29.8], "quadrupole_coupling_eQVzz/h_MHz": {"HSE06": 31.0, "DD-PBE0": 31.1, "r²SCAN": 29.1, "PBEsol": 28.0}, "η_in_HSE06": 0.45}, {"nucleus": "¹⁷O", "count": 1, "place_Å": "-0.16 2.17 1.42", "from_the_nearest_atom_with_the_most_spin_Å": 2.93, "neighbours": "2 Ga at 1.82 to 1.99 Å and 1 Zn at 1.92 Å", "spin_on_each_atom": {"HSE06": 0.012, "DD-PBE0": 0.011, "r²SCAN": 0.027, "PBEsol": 0.039}, "spin_in_its_sphere_in_HSE06": {"p": 0.011}, "isotropic_a_MHz": {"HSE06": -3.01, "DD-PBE0": -2.96, "r²SCAN": -6.19, "PBEsol": -4.77}, "core's_part_of_a_in_HSE06_MHz": 1.76, "axial_b_MHz": {"HSE06": -2.35, "DD-PBE0": -2.31, "r²SCAN": -4.74, "PBEsol": -6.34}, "principal_values_in_HSE06_MHz": [-7.7, -0.72, -0.59], "axis_of_b_in_HSE06": "0.01 0.77 0.64", "quadrupole_coupling_eQVzz/h_MHz": {"HSE06": 3.79, "DD-PBE0": 3.8, "r²SCAN": 3.39, "PBEsol": 3.27}, "η_in_HSE06": 0.78}, {"nucleus": "¹¹⁵In", "count": 1, "place_Å": "3.09 -3.69 -1.97", "from_the_nearest_atom_with_the_most_spin_Å": 4.69, "neighbours": "6 O at 2.15 to 2.23 Å", "spin_on_each_atom": {"HSE06": 0.0, "DD-PBE0": 0.0, "r²SCAN": 0.0, "PBEsol": 0.0}, "isotropic_a_MHz": {"HSE06": -7.26, "DD-PBE0": -7.04, "r²SCAN": -8.99, "PBEsol": -8.71}, "axial_b_MHz": {"HSE06": 0.2, "DD-PBE0": 0.21, "r²SCAN": 0.25, "PBEsol": 0.31}, "principal_values_in_HSE06_MHz": [-7.64, -7.29, -6.85], "quadrupole_coupling_eQVzz/h_MHz": {"HSE06": 193, "DD-PBE0": 193, "r²SCAN": 184, "PBEsol": 187}, "η_in_HSE06": 0.45}, {"nucleus": "¹¹⁵In", "count": 1, "place_Å": "-0.26 -3.68 -1.95", "from_the_nearest_atom_with_the_most_spin_Å": 3.97, "neighbours": "6 O at 2.15 to 2.25 Å", "spin_on_each_atom": {"HSE06": 0.0, "DD-PBE0": 0.0, "r²SCAN": 0.0, "PBEsol": 0.0}, "isotropic_a_MHz": {"HSE06": -4.49, "DD-PBE0": -4.38, "r²SCAN": -5.92, "PBEsol": -5.98}, "axial_b_MHz": {"HSE06": 0.27, "DD-PBE0": 0.27, "r²SCAN": 0.28, "PBEsol": 0.3}, "principal_values_in_HSE06_MHz": [-4.85, -4.68, -3.95], "axis_of_b_in_HSE06": "0.19 0.89 0.41", "quadrupole_coupling_eQVzz/h_MHz": {"HSE06": 171, "DD-PBE0": 171, "r²SCAN": 162, "PBEsol": 165}, "η_in_HSE06": 0.65}, {"nucleus": "⁶⁷Zn", "count": 1, "place_Å": "1.37 -2.83 1.02", "from_the_nearest_atom_with_the_most_spin_Å": 2.87, "neighbours": "5 O at 1.95 to 2.21 Å", "spin_on_each_atom": {"HSE06": 0.011, "DD-PBE0": 0.012, "r²SCAN": 0.015, "PBEsol": 0.019}, "spin_in_its_sphere_in_HSE06": {"p": 0.003, "d": 0.007}, "isotropic_a_MHz": {"HSE06": -0.45, "DD-PBE0": -0.39, "r²SCAN": -1.62, "PBEsol": 0.41}, "axial_b_MHz": {"HSE06": 1.58, "DD-PBE0": 1.58, "r²SCAN": 1.78, "PBEsol": 1.85}, "principal_values_in_HSE06_MHz": [-2.73, 2.71, -1.32], "axis_of_b_in_HSE06": "0.15 0.99 -0.02", "quadrupole_coupling_eQVzz/h_MHz": {"HSE06": 24.6, "DD-PBE0": 24.7, "r²SCAN": 24.3, "PBEsol": 23.8}, "η_in_HSE06": 0.25}], "agreement_between_methods": {"about": "Each is against HSE06. The overlap is 1 − Σ|s − s′|/Σ(|s| + |s′|) over all atoms, and is 1 where their spins are the same. The counts and the mean are over the shells above that have a principal value of 5 MHz or more in HSE06, and the mean is of the changes' sizes, in the principal value whose axis lies nearest to that of HSE06's largest. DD-PBE0 has nearly HSE06's share of exact exchange in this host, so their agreement is little test.", "DD-PBE0": {"overlap_of_the_atoms'_spins": 1.0, "shells_with_the_same_sign_of_a": "6 of 6", "same_strongest_shell": true, "mean_change_in_the_largest_principal_value_percent": 1}, "r²SCAN": {"overlap_of_the_atoms'_spins": 0.94, "shells_with_the_same_sign_of_a": "6 of 6", "same_strongest_shell": true, "mean_change_in_the_largest_principal_value_percent": 31}, "PBEsol": {"overlap_of_the_atoms'_spins": 0.87, "shells_with_the_same_sign_of_a": "6 of 6", "same_strongest_shell": true, "mean_change_in_the_largest_principal_value_percent": 42}}, "host_crystal": {"space_group": "P2/m", "primitive_cell_Å": ["6.6346 0.0248 0.0275", "-1.6479 2.8543 0.0000", "1.6985 0.9806 8.6074"], "supercell_matrix": [[-2, -3, 1], [0, 3, -1], [-1, -3, -1]], "nearest_image_Å": 13.2}, "run_times": ["a rough start in PBEsol or PBEsol+U, an HSE06 relaxation, and the couplings in HSE06 and then in the three other methods, in VASP (167 atoms): 8,911 s on 32 vCPUs (Intel Xeon)."]}